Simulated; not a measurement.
{"formula": "AuSbBr4", "space_group": "C2/c", "property": "orbital make-up of the electronic states", "method": {"name": "r²SCAN+rVV10, with Löwdin's projections of the states", "program": "our DFT code", "known_error": "In our tests on 61 crystals, our DFT code and VASP agreed within 0.05 eV on a centre and 1 point on a share nine times in ten, but another choice of orbitals often changes a share by 10 to 60% of itself, and typically moves a centre by 0.1 eV, or by 0.3 for an early metal's d and 0.7 for a metal's p."}, "notes": ["Our DFT code projects the states on free atoms' orbitals, made orthogonal by Löwdin's method, and our own script averages over energy, so counts and shares are approximate.", "A shell's centre is the mean energy of the middle 80% of its filled states, over all its element's atoms, and its marks are the means around their 10% and 90% points. Its count includes its share of the bonds, so a formally empty shell has one too.", "Energies are from the valence-band top, and states are counted down to −12 eV, or −17 for Sb 5s, Sb 5p and Br 4p. A shell may have gaps between its marks, so its centre is a mean and needn't be a level. Weight in a distant band can pull a mark far out, and the centre too.", "The shares of the highest filled and the lowest empty state are means over any states that are degenerate with them. Those within 0.3 eV can differ, since a flatter band nearby can outweigh that state.", "The rest of the states lies in shells that aren't named, such as most elements' outer s, or in no orbital, as between the atoms. Most metals' empty p shells aren't projected on, so their neighbours' counts and shares take in part of that weight.", "These states are calculated without spin–orbit coupling, which would split Au 5d, Br 4p and Sb 5p.", "The remaining notes are on the crystal's structure and ground state.", "In our tests on compounds of Rh, Ir, Pd, Pt or Au with oxygen or a halogen, the gap in r²SCAN+rVV10 was typically 30 to 50% narrower than HSE06's, which may itself be too wide.", "With spin–orbit coupling a gap in r²SCAN+rVV10 is usually too narrow, so it needn't be nearer the real one than the gap without."], "structure": {"cell": {"a": 6.436, "b": 19.684, "c": 6.893, "beta": 92.14}, "sites": [["Au", "4e", 0, 0.1577, 0.25], ["Sb", "4e", 0, 0.5552, 0.25], ["Br", "8f", 0.2156, 0.3418, 0.9662], ["Br", "8f", 0.2527, 0.4538, 0.4255]], "relaxed_in": "r²SCAN+rVV10", "starting_structure": "a calculated one from the Alexandria database"}, "values": {"filled_shells": {"Au 5d": {"electrons_per_atom": 9.7, "centre_eV": -2.06, "lower_mark_eV": -4.1, "upper_mark_eV": -0.9}, "Sb 5s": {"electrons_per_atom": 2.0, "centre_eV": -7.86, "lower_mark_eV": -11.3, "upper_mark_eV": -0.6}, "Sb 5p": {"electrons_per_atom": 2.1, "centre_eV": null, "lower_mark_eV": null, "upper_mark_eV": -2.3}, "Br 4p": {"electrons_per_atom": 5.3, "centre_eV": -2.43, "lower_mark_eV": -4.6, "upper_mark_eV": -0.7}}, "shares_within_0.3_eV_of_the_valence_band_top_percent": {"Br 4p": 69, "Au 5d": 16, "Sb 5s": 13, "the rest": 2}, "shares_within_0.3_eV_of_the_conduction_band_bottom_percent": {"Sb 5p": 63, "Br 4p": 27, "Au 5d": 1, "the rest": 8}, "shares_of_the_highest_filled_state_percent": {"Br 4p": 69, "Au 5d": 17, "Sb 5s": 12, "the rest": 2}, "shares_of_the_lowest_empty_state_percent": {"Sb 5p": 64, "Br 4p": 26, "Au 5d": 1, "the rest": 9}}, "ground_state": {"method": "r²SCAN+rVV10", "program": "our DFT code", "energy_above_hull_meV_per_atom": 94, "magnetic_order": "none"}, "notes_on_the_results": {"notes": ["Part of Sb 5p lies far down, among the s bands, which pull its lower mark down to −12.6 eV, and can pull its centre too, which comes out at −4.61 eV, so neither is given as a value."]}, "run_times": {"this_property": ["Our DFT code, r²SCAN+rVV10 single point with density of states (12 atoms, 4×4×4 k-mesh, 648-point k-mesh for the density of states): 43 s on 16 vCPUs (Intel Xeon)."]}}